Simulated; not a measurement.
{"step": "SiClN(CH3)2* → SiN(CH3)2* + Cl*", "face": "CsCl-type RuSi(110)", "about": "Part of a network of reactions for the thermal atomic layer deposition of RuSi on itself. The slab was cut from the crystal at rev-vdW-DF2's lattice (a = 2.931 Å), and is 6.3 Å thick, with its lowest 50% of atoms held and Ru and Si outermost. In rev-vdW-DF2 it had the lowest surface energy of 8 endings of 5 low-index faces that aren't polar, each in its smallest cell, at chemical potentials midway between those of the film's equilibria with its two neighbouring solids. In rev-vdW-DF2's tests of this slab with Cl, CO and an adatom, a finer k-mesh than the energies' moved an energy of adsorption by up to 0.03 eV (1.5%), a wider cell (where the site was the same) by 0.02 eV (1.1%), and more held layers by 0.04 eV (2.2%), where the percentages are of those energies' mean size. The film is taken to be this form of the crystal, though it may grow in another, or be amorphous.", "method": "Plane-wave PAW DFT in our DFT code. rev-vdW-DF2 made the structures and vibrations, from starts that learned potentials proposed, and r²SCAN+rVV10, optB88-vdW and RPBE are single points on those structures. optB88-vdW is close kin to rev-vdW-DF2, so their agreement shows little, and RPBE has no dispersion, so it binds large fragments too weakly. A star marks what is adsorbed. Each fragment is alone in its cell on a clean face, where a film that grows is crowded and rough. Energies are electronic, with no zero-point energy unless they say so. The slab is Ru32Si32, with its lowest 32 atoms held, in a cell of 0.97 nm² by 25 Å, with a dipole correction. Its k-mesh is 2×2 shifted for structures and 3×3 for energies, which are extrapolated from a Gaussian smearing of 0.2 eV. Each energy had a search for lower electronic states. rev-vdW-DF2's also tested for a magnet, and the other methods have spin only where it found one. Wavenumbers are with the slab held still, so by the reduced mass the stretch of a bond to one of its atoms is too low, by up to about half where that atom is much the lighter. Reactants and products are each at their lowest found, and apart, from runs that aren't among those timed here. Atoms count as bonded within 1.22 times the sum of their covalent radii plus 0.1 Å, and hollows of different stacking aren't told apart.", "search": "The learned potential PET-MAD began 18 scans and 40 guesses with the bonds half made, and refined the lowest, which it also tried at 24 other places. Another learned potential climbed from 32 copies of the lowest tops. DFT tried 2 of the lowest paths, and a lower one may exist. Moves between sites and conformers are taken to be faster than the step. One calculator jumped between all these structures, which is the likely cause of any warning on its trajectory's energy.", "known_errors": ["Against 15 barriers of small molecules on Ru, Rh, Ir and NiAl, derived from measurements (three are those of functionals that match molecular beams, one of them RPBE), the mean absolute error was 0.41 eV (46% of the mean size) in rev-vdW-DF2, 0.50 (55%) in r²SCAN+rVV10, 0.35 (39%) in optB88-vdW and 0.16 (18%) in RPBE. On average rev-vdW-DF2 put the 7 from the gas 0.56 eV (77%) too low, the 5 splittings on the surface 0.29 eV (31%) too low and the 3 recombinations 0.28 eV (22%) too high. In rev-vdW-DF2, 29 differences between them of over 0.2 eV (0.87 on average) were 58% off, and 86% had the right sign. So rev-vdW-DF2 missed our pass mark (0.2 eV and 25%, with differences under 50% off and 85% right in sign). RPBE met it. Trends between faces are barely tested. No measured case had a halogen, a precursor or a large ligand, or was on Mo or a silicide.", "A random 162 steps were searched again on PET-MAD alone, about three times as hard and from another seed. In rev-vdW-DF2 its top was over 0.1 eV lower (about 14% of a typical barrier) in 24, and that much higher in 11. Only 10 of the lower ones were converged saddles that lead to the products, and those were at most 0.5 eV lower.", "As a test of the program alone, VASP made r²SCAN+rVV10 single points on the same structures for 1099 steps of smaller fragments without spin. Its barriers differed from our DFT code's by a mean 0.004 eV (0.6% of their mean size), and by at most 0.03."], "outcome": "The top is a saddle that was converged on DFT's forces, with a negative curvature along its mode. DFT relaxations from its two sides gave the structures before and after it. Those could stop at 0.05 eV/Å, so either may be a shelf and no true minimum.", "top_above_the_reactants_eV": {"rev-vdW-DF2": 0.8, "r²SCAN+rVV10": 0.82, "optB88-vdW": 0.85, "RPBE": 0.62, "range": "0.23 eV, 30% of their mean size (0.05 eV without RPBE)"}, "reaction_energy_eV": {"rev-vdW-DF2": 0.56, "r²SCAN+rVV10": 0.53, "optB88-vdW": 0.66, "RPBE": 0.38, "range": "0.28 eV, 53% of their mean size (0.13 eV without RPBE)", "signs": "agree"}, "rates": {"about": "By transition-state theory, at kT/h over the highest in free energy of the top and the two sides, with no tunnelling, diffusion or count of equivalent paths. Where two fragments meet, a constant is per site, and is to be multiplied by both coverages. The adsorbate's atoms vibrate harmonically on a rigid slab, with imaginary modes and those under 50 cm⁻¹ raised to that, which understates the entropy of what is loosely bound.", "°C": [200, 300, 400], "forward": {"rev-vdW-DF2_zero_point_change_to_the_top_eV": -0.05, "rev-vdW-DF2_prefactor_over_the_top_at_300_°C_per_s": "1.3e+14", "log10_rate_constant_per_s": {"rev-vdW-DF2": [6.0, 7.5, 8.5], "r²SCAN+rVV10": [5.8, 7.3, 8.4], "optB88-vdW": [5.5, 7.1, 8.2], "RPBE": [8.0, 9.1, 9.9], "range": [2.5, 2.0, 1.7], "range_without_RPBE": [0.5, 0.4, 0.3]}}, "backward": {"rev-vdW-DF2_zero_point_change_to_the_top_eV": -0.02, "rev-vdW-DF2_prefactor_over_the_top_at_300_°C_per_s": "3.3e+12", "log10_rate_constant_per_s": {"rev-vdW-DF2": [10.1, 10.5, 10.9], "r²SCAN+rVV10": [9.6, 10.1, 10.5], "optB88-vdW": [10.7, 11.0, 11.3], "RPBE": [10.1, 10.5, 10.8], "range": [1.1, 0.9, 0.8], "range_without_RPBE": [1.1, 0.9, 0.8]}}}, "in_rev-vdW-DF2": {"apart": {"SiClN(CH3)2*": "N to 1 Si; Si to 2 Ru and 2 Si", "SiN(CH3)2*": "Si to 2 Ru and 2 Si", "Cl*": "Cl to 2 Ru"}, "along_the_path": {"before": {"eV_against_the_top_on_the_structures_mesh": -0.76, "parting_Si10–Cl11_Å": 2.09, "bonded": "N to 1 Si; Si to 2 Ru and 2 Si"}, "top": {"eV_against_the_top_on_the_structures_mesh": 0.0, "parting_Si10–Cl11_Å": 2.56, "bonded": "Si to 2 Ru and 1 Si; Cl to 1 Si"}, "after": {"eV_against_the_top_on_the_structures_mesh": -0.34, "parting_Si10–Cl11_Å": 4.2, "bonded": "Si to 2 Ru and 2 Si; Cl to 1 Ru"}}, "at_the_top": {"bonds_to_the_slab_Å": {"Si10–Ru(s)": [2.35, 2.38], "Si10–Si(s)": [2.69], "Cl11–Si(s)": [2.67]}, "own_bonds_Å": {"C1–N5": 1.46, "N5–C6": 1.46, "N5–Si10": 1.7, "Si10–Cl11": 2.56}, "bader_charge_e": 0.11, "bader_charges_e": {"C1": 0.35, "N5": -1.46, "C6": 0.35, "Si10": 1.41, "Cl11": -0.6}, "work_function_eV": {"clean": 5.14, "with_it": 4.54}, "d_band_centre_of_the_bonded_atoms_when_clean_eV": -1.33, "largest_move_of_a_slab_atom_Å": 0.17, "wavenumbers_cm-1": "109i 38 49 60 65 113 158 173 181 212 230 284 313 384 694 977 1050 1073 1122 1156 1275 1394 1418 1423 1433 1443 1466 2895 2901 2943 2952 3007 3010", "structure_Å": "C1 0.00 0.00 4.26; H2 0.70 -0.24 5.07; H3 -0.22 -0.92 3.70; H4 -0.94 0.37 4.70; N5 0.56 1.01 3.36; C6 0.85 2.29 3.98; H7 1.57 2.18 4.81; H8 -0.08 2.73 4.39; H9 1.27 2.98 3.24; Si10 1.07 0.61 1.79; Cl11 2.80 -1.18 2.41; Si(s) 2.69 -0.36 -0.14; Ru(s) 1.75 1.98 -0.04; Ru(s) 0.05 -0.37 -0.10"}}, "run_times": ["a search for a fragment's poses with the learned potential PET-MAD (75 atoms): 468 s on 16 vCPUs (AMD EPYC).", "a search for a step's saddles with the learned potential PET-MAD (75 atoms): 841 s on 16 vCPUs (AMD EPYC).", "rev-vdW-DF2 search for a saddle and its ends in our DFT code, with the learned potential PET-MAD choosing the steps (75 atoms): 608 s on 16 vCPUs (AMD EPYC).", "rev-vdW-DF2 relaxation of a slab in our DFT code (64 atoms): 22 s on 16 vCPUs (AMD EPYC).", "rev-vdW-DF2 single point on a slab in our DFT code, with a search for lower electronic states, 3 runs (64 to 75 atoms): 13 to 195 s each on 16 vCPUs (AMD EPYC).", "r²SCAN+rVV10 single point on a slab in our DFT code, with a search for lower electronic states, 2 runs (64 to 75 atoms): 79 to 201 s each on 16 vCPUs (AMD EPYC).", "optB88-vdW single point on a slab in our DFT code, with a search for lower electronic states, 2 runs (64 to 75 atoms): 22 to 49 s each on 16 vCPUs (AMD EPYC, Intel Xeon).", "RPBE single point on a slab in our DFT code, with a search for lower electronic states, 2 runs (64 to 75 atoms): 19 to 36 s each on 16 vCPUs (AMD EPYC, Intel Xeon).", "searches for saddles and their ends with a learned potential, and not DFT (75 atoms): 24 s on one shared H100.", "rev-vdW-DF2 force constants of an adsorbate by finite differences in our DFT code, 2 runs (75 atoms): 354 to 423 s each on 16 vCPUs (AMD EPYC)."]}